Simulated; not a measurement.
{"formula": "AcFe3(BO3)4", "space_group": "R32", "property": "relaxed structure and formation energy", "method": {"name": "r²SCAN+U (U = 2.5 eV on Fe)", "program": "dft", "known_error": "On oxides and halides with a U in our tests, it missed measured formation enthalpies by 0.03 eV per atom and volumes by 1% on average."}, "notes": ["A learned potential took the relaxation's first steps, and DFT finished it. No distortion of lower symmetry was looked for, except any that an order of spins or orbitals brings, so the crystal may be unstable against one.", "The values with spin–orbit coupling rest on a further run, with no atom moved and the spins started along c. All the others leave it out.", "The hull is built from a list of measured and predicted phases of these elements, in the same method. Most of those were relaxed by a learned potential and then loosely by DFT, which in a few left the potential's cell as it was.", "The energies of the metals with a U, and of O₂, F₂ and Cl₂, each have a shift that is fitted to measured formation enthalpies.", "A label such as B1 counts that element's sites, in the structure's order.", "Our list of phases has no other structure of this formula, so none was compared.", "Actinium has no stable isotope, so this crystal is radioactive.", "Its gap is called direct or indirect in the zone of the magnetic cell, which is twice as large as the crystal's primitive cell and folds its bands.", "In our tests on oxides, the gap in r²SCAN with a U missed measured ones by 0.5 eV on average, and was about as often too wide as too narrow.", "r²SCAN+U can choose the wrong magnetic order, or give one to a crystal that really has none."], "structure": {"cell": {"a": 9.691, "c": 7.766}, "sites": [["Fe", "9d", 0.5517, 0, 0], ["Ac", "3a", 0, 0, 0], ["B", "3b", 0, 0, 0.5], ["B", "9e", 0.4435, 0, 0.5], ["O", "9e", 0.5868, 0, 0.5], ["O", "9e", 0.8567, 0, 0.5], ["O", "18f", 0.0274, 0.2198, 0.1918]], "relaxed_in": "r²SCAN+U (U = 2.5 eV on Fe)", "before_relaxation": {"source": "a calculated one from the Alexandria database", "space_group": "R32", "cell": {"a": 9.762, "c": 7.843}, "sites": [["Fe", "9d", 0.5524, 0, 0], ["Ac", "3a", 0, 0, 0], ["B", "3b", 0, 0, 0.5], ["B", "9e", 0.4431, 0, 0.5], ["O", "9e", 0.5867, 0, 0.5], ["O", "9e", 0.8569, 0, 0.5], ["O", "18f", 0.0274, 0.2194, 0.1912]]}}, "values": {"formation_energy_eV_per_atom": -2.494, "energy_above_hull_meV_per_atom": 29, "band_gap_eV": 2.55, "gap_is_direct": false, "least_direct_gap_eV": 2.58, "density_g_per_cm3": 4.97, "volume_Å3_per_atom": 10.53, "magnetic_order": "antiferromagnetic", "kind_of_order_is_decided_in_this_method": true, "net_moment_μB_per_formula_unit": 0.0, "formation_energy_with_spin_orbit_eV_per_atom": -2.493, "band_gap_with_spin_orbit_eV": 2.54, "dimensions_of_bonding": 3, "is_polar": false, "nearest_neighbours_Å": {"B–O": 1.36, "Fe–O": 1.95, "Ac–O": 2.5}, "neighbours": {"Fe": "6 O (2 at 1.95, 2 at 2.06 and 2 at 2.09 Å) [FeO₆ octahedron, angles 78 to 96°]", "Ac": "6 O at 2.50 Å [distorted AcO₆ trigonal prism; 6 more O at 3.20 Å]", "B1 and B2": "3 O at 1.36 to 1.39 Å", "O1 and O2": "1 B at 1.39 Å and 2 Fe at 2.06 to 2.09 Å", "O3": "1 B at 1.36 Å, 1 Fe at 1.95 Å (B–O–Fe 137°) and 1 Ac at 2.50 Å"}, "shortest_distances_of_other_pairs_Å": {"Fe–Fe": 3.23, "Fe–Ac": 3.84}, "lowest_mixture_of_other_formulas": [{"formula": "Fe2O3", "space_group": "R-3c", "share_of_atoms": 0.375, "formation_energy_eV_per_atom": -1.703, "structure_is_from": "the Materials Project"}, {"formula": "AcB5O9", "space_group": "P2_1/c", "share_of_atoms": 0.375, "formation_energy_eV_per_atom": -2.965, "structure_is_by_analogy": true}, {"formula": "AcB3O6", "space_group": "P2_1/c", "share_of_atoms": 0.25, "formation_energy_eV_per_atom": -3.089, "structure_is_by_analogy": true}], "energy_above_that_mixture_meV_per_atom": 29}, "notes_on_the_results": {"notes": ["Through its 6 O, Fe shares edges with 2 Fe, and corners with 2 Ac and 6 B. Through its 6 O, Ac shares corners with 6 Fe and 6 B. Through its 3 O, B1 shares corners with 6 Fe. Through its 3 O, B2 shares corners with 4 Fe and 2 Ac.", "The formation energy is relative to Fe's fitted energy, fcc Ac, α-rhombohedral B and O₂'s fitted energy.", "Occupations of the d shells' natural orbitals, out of 1 for each spin, with U = 2.5 eV on Fe: Fe, majority 1.00 × 3, 0.99 × 2 and minority 0.24 × 2, 0.08 × 2, 0.07."]}, "run_times": {"relaxation_and_ground_state": ["The learned potential PET-OMat, first guess at the structure, which DFT may not use (20 atoms): 7 s on 4 vCPUs (AMD EPYC).", "r²SCAN+U single point, 7 runs: from 17 s (20 atoms, 28 k-points, light settings) to 4.2 min (20 atoms, 54 k-points, spin-polarised) on 4 vCPUs (Intel Xeon), summing to 7.6 min.", "r²SCAN+U single point, 7 runs (spin-polarised): from 16 s (40 atoms, 16 k-points, light settings) to 53 s (40 atoms, 108 k-points) on 16 vCPUs, summing to 3.8 min.", "r²SCAN+U relaxation, 2 runs (spin-polarised): 63 s (20 atoms, 54 k-points, 7 steps) and 1.9 min (40 atoms, 3×3×3 k-mesh, 4 steps) on 16 vCPUs (Intel Xeon).", "r²SCAN+U single point with band energies, 4 runs (40 atoms, spin-polarised): from 42 s (3×3×3 k-mesh, bands at 9 k-points) to 2.3 min (108 k-points, bands at 13 k-points) on 16 vCPUs (Intel Xeon), summing to 7.0 min.", "r²SCAN+U+SOC single point with band energies (40 atoms, 3×3×3 k-mesh, bands at 9 k-points): 4.8 min on 16 vCPUs (Intel Xeon).", "Together these used 5.4 vCPU-hours."]}}